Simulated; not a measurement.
{"subject": "A step of wet etching: the Si–Si bond of SiH₂(OH)–SiH₂CH₃, attacked in water by H₂O₂, as an oxidant, with 3 further water molecules", "context": "The cluster is a free molecule that stands for one site of carbon-doped silicon, with no lattice to hold it. The etchant is met in peroxide baths. Clusters and etchants are crossed systematically, so this needn't be a workable etch, and one step's rate isn't a film's etch rate.", "cluster_smiles": "C[SiH2:2][SiH2:1]O", "etchant_smiles": "[OH:3][OH:4]", "numbered_atoms": "1 is the centre, 2 leaves it, and 3 or an atom like it attacks, and parts from 4. Protons on N, O, S and halogens are free to move, so the names are of the starting forms.", "total_charge": 0, "method": {"search": "A learned potential (OrbMol-v2), with a correction for the solvent that we fitted to DFT, searched at random for the complexes, intermediates and saddles, with protons passing directly or by way of the other molecules. It kept only paths on which the named etchant breaks the named bond, though a water may bind the centre too, and which leave the cluster's other bonds whole. So an attack by another of the molecules, on another bond or on a capping group may be faster. Most of that search ran on a quicker network that we taught to copy the potential, which then refined the lowest. All structures are closed shells, so no path by way of radicals, or of the solid's own electrons and holes, was searched.", "structures_and_vibrations": "B3LYP-D4 in PySCF, in a C-PCM continuum of water with SMD's radii (but at least 2 Å for metals), then converged the lowest candidates, followed each saddle downhill to both its ends by relaxations in short steps, and gave the vibrations, by differences of its forces. Its basis is def2-SVP on H to F, and def2-TZVP on heavier atoms without the main groups' f functions, with diffuse functions on N, chalcogens and halogens. Every structure, vibration and energy here is from DFT or beyond. ", "energies": "Final energies are single points by PySCF, in the def2-TZVPD basis with density fitting, in SMD's continuum of water at 25 °C, with SMD18's radii for Br and I and at least 2 Å for each metal. Elements past Kr have def2's scalar-relativistic core potentials, and there is no other relativity, no spin–orbit coupling and no counterpoise correction. The second continuum is C-PCM, with 1.2 times the van der Waals radii (1.32 Å for H, and at least 2.4 Å for metals) and no surface tensions. The values in a vacuum are on the same structures. There most ions with two or more negative charges don't bind their last electrons, which only the basis holds in. CCSD(T) is a composite estimate of its basis limit in a vacuum, with ωB97M-V's solvation energy added: Hartree–Fock in quadruple zeta, MP2's correlation extrapolated from triple and quadruple zeta (both by PySCF), and Psi4's DLPNO-CCSD(T) less its local MP2 in triple zeta, with its normal cut-offs, but for a tight one on pairs and looser ones on triples. The bases are jun-cc-pV(n+d)Z for H, B to F and Al to Cl, cc-pwCVnZ for the d block, and aug-cc-pwCVnZ less its highest diffuse shell for the heavier p block, with core potentials from Cu on. The d block's outer cores and the heavier p block's d shells are correlated, and other cores are frozen. On 14 small reactions of ours, the local approximation was 0.014 eV (0.6% of their mean size) from canonical CCSD(T) on average, and at most 0.04 eV (3%), and bound every complex a little too weakly.", "charges_and_bond_orders": "Charges, Wiberg's bond orders (both in intrinsic atomic orbitals) and frontier levels are ωB97M-V's in SMD. Atoms are numbered by their lines in that point's own structure, and angles are in degrees.", "free_energies": "A free energy adds to each method's energy the zero-point and thermal terms of a rigid rotor and harmonic oscillator, with Grimme's free-rotor entropy for soft modes, at 1 mol/L. Each state is the lowest arrangement that was found for it, with no symmetry number or entropy of conformers, so values are for one bond. Changes of conformer and of hydrogen bonds, the moves of protons away from an intermediate's centre or within the reactants' and products' complexes, and a metal's uptake of water are all taken to be fast.", "barriers_and_rates": "The barrier is the largest rise in free energy along the path, from the separate reactants, their complex, or any intermediate that is reached before that rise's top. B3LYP-D4, with estimated thermal terms, judges which minima off the path are so reached. But where such a minimum seemed deep enough to raise the barrier, and its way in lay within about 30 kJ/mol of that top, ωB97M-V at 25 °C settles it for all methods. Every method's barrier is along the path that is lowest by ωB97M-V, which needn't be its own lowest. Rates are Eyring's, with no tunnelling or recrossing. The continuum is that of pure water at 25 °C at every temperature, which is a rough stand-in for a hot or concentrated bath, and its own entropy is counted in the energy. Bringing molecules together costs a gas's entropy here, so a barrier from the separate reactants probably grows too fast with temperature, by roughly 15 kJ/mol in 100 K, and these rates give no reliable activation energy."}, "known_errors": "These calculations missed their check against measurements, in every method. On 31 measured rates of molecules in water, ωB97M-V's barriers are 13 kJ/mol (17%) off on average, which is over a hundredfold in rate. It orders 49 of 53 clearly different pairs of molecules' rates rightly, but its differences are about as far off as the measured ones are large. Against 19 etch rates of Si, Ge and their compounds, each taken as one site's barrier, it's 27 kJ/mol (30%) off, and orders only 16 of 21 clear pairs rightly, so it doesn't predict selectivities. Its 22 activation energies are 30 kJ/mol (51%) too low on average. No molecule tested an oxidation, fluoride's attack on Si, or any bond of Si or Ge but Si–O, and nothing tested HfO₂, ZrO₂, a low-k film or any III–V compound but AlN. For Si–Si and Si–H bonds, ωB97M-V's barriers are 4 kJ/mol (5%) off on average against five etch rates of silicon, in baths with no oxidant. In our oxidations by peroxides, ωB97M-V is on average 14 kJ/mol (about 12% of the barrier) above CCSD(T) at 100 highest saddles whose O–O is over 1.7 Å, by up to 49, but on average level with it at 292 shorter ones. So a barrier with a long O–O is probably too high, and its choice between two mechanisms with unlike O–O lengths is unreliable. The products' complex is the lowest oxidised form that was found, which may lie further steps beyond the last saddle. In our own tests, three new searches in place of the one, with an earlier and less thorough way of following them up, moved 102 barriers by 4 kJ/mol (6%) on average, 13 of them by over 10, and by at most 26. Converging and vibrating the structures again in a triple-zeta basis on every atom moved 21 smaller cases' barriers by 1.2 kJ/mol (1.4%) on average, and by at most 4. The forces leave out the grid's response. Adding it, on a finer grid, moved 34 structures' free energies by 0.3 kJ/mol on average (0.4% of a typical barrier), and by at most 3.", "separate_reactants": {"about": "The zero of every level is the cluster alone at 1 mol/L, and the etchant together with its waters at 1 mol/L, each in the continuum.", "cluster": {"centre": "Si3", "centre's_charge": 0.85, "centre's_neighbours": [{"atoms": "Si3–Si2", "group": "SiH₂(C), which leaves", "length_ang": 2.35, "bond_order": 0.95, "charge": 0.59}, {"atoms": "Si3–O4", "group": "OH", "length_ang": 1.674, "bond_order": 0.74, "charge": -0.92, "hydrogen_bonds_accepted": 0, "angle_from_the_leaving_atom": 112}, {"atoms": "Si3–H10", "group": "H", "length_ang": 1.485, "bond_order": 0.93, "charge": -0.16, "angle_from_the_leaving_atom": 112}, {"atoms": "Si3–H11", "group": "H", "length_ang": 1.491, "bond_order": 0.9, "charge": -0.18, "angle_from_the_leaving_atom": 110}], "highest_filled_eV": -9.554, "lowest_empty_eV": 0.855}, "etchant_with_its_waters": {"molecules": "H₂O₂ + 3 H₂O", "highest_filled_eV": -10.452}}, "mechanism": "oxidation in several steps", "lowest_path_found": [{"point": "the reactants' complex", "molecules": "Si₂CH₈O + H₂O₂ + 3 H₂O", "free_energy_at_25_C_kJ_per_mol": {"ωB97M-V": 25.7, "PBE0-D3(BJ)": 21.0, "r²SCAN-D4": 19.0, "LC-ωPBE-D3(BJ)": 26.9, "CCSD(T)": 28.4, "ωB97M-V in C-PCM": 27.4}, "energy_without_thermal_terms_by_ωB97M-V_kJ_per_mol": -32.2, "centre": "Si3", "centre's_charge": 0.83, "centre's_neighbours": [{"atoms": "Si3–Si2", "group": "SiH₂(C), which leaves", "length_ang": 2.352, "bond_order": 0.96, "charge": 0.59}, {"atoms": "Si3–O4", "group": "OH", "length_ang": 1.678, "bond_order": 0.72, "charge": -0.87, "hydrogen_bonds_accepted": 2, "angle_from_the_leaving_atom": 110}, {"atoms": "Si3–H15", "group": "H", "length_ang": 1.49, "bond_order": 0.91, "charge": -0.17, "angle_from_the_leaving_atom": 111}, {"atoms": "Si3–H16", "group": "H", "length_ang": 1.485, "bond_order": 0.94, "charge": -0.15, "angle_from_the_leaving_atom": 113}]}, {"point": "saddle 1", "what": "Between the two ends of its descents, Si3–O6 forms, H20 moves from O9 to O7 and H24 moves from O6 to O9.", "unstable_mode_per_cm": "419i", "that_mode_mostly_changes": ["O7–H20", "O9–H20"], "free_energy_at_25_C_kJ_per_mol": {"ωB97M-V": 87.1, "PBE0-D3(BJ)": 79.1, "r²SCAN-D4": 65.7, "LC-ωPBE-D3(BJ)": 88.8, "CCSD(T)": 98.0, "ωB97M-V in C-PCM": 92.7}, "energy_without_thermal_terms_by_ωB97M-V_kJ_per_mol": 36.6, "centre": "Si3", "centre's_charge": 0.9, "centre's_neighbours": [{"atoms": "Si3–Si2", "group": "SiH₂(C), which leaves", "length_ang": 2.366, "bond_order": 0.9, "charge": 0.55}, {"atoms": "Si3–O4", "group": "OH", "length_ang": 1.726, "bond_order": 0.64, "charge": -0.87, "hydrogen_bonds_accepted": 1, "angle_from_the_leaving_atom": 122}, {"atoms": "Si3–O6", "group": "O(O)", "length_ang": 1.907, "bond_order": 0.38, "charge": -0.52, "hydrogen_bonds_accepted": 1, "angle_from_the_leaving_atom": 86}, {"atoms": "Si3–H15", "group": "H", "length_ang": 1.495, "bond_order": 0.87, "charge": -0.21, "angle_from_the_leaving_atom": 120}, {"atoms": "Si3–H16", "group": "H", "length_ang": 1.555, "bond_order": 0.77, "charge": -0.3, "angle_from_the_leaving_atom": 91}], "other_changing_bonds": [{"atoms": "O6–H24", "length_ang": 1.46, "bond_order": 0.23}, {"atoms": "O7–H20", "length_ang": 1.284, "bond_order": 0.36}, {"atoms": "O9–H20", "length_ang": 1.146, "bond_order": 0.48}, {"atoms": "O9–H24", "length_ang": 1.054, "bond_order": 0.61}]}, {"point": "intermediate 1", "what": "an adduct", "molecules": "Si₂CH₉O₃⁻ + H₃O⁺ + 2 H₂O", "free_energy_at_25_C_kJ_per_mol": {"ωB97M-V": 86.3, "PBE0-D3(BJ)": 80.4, "r²SCAN-D4": 67.9, "LC-ωPBE-D3(BJ)": 90.4, "CCSD(T)": 95.6, "ωB97M-V in C-PCM": 92.9}, "energy_without_thermal_terms_by_ωB97M-V_kJ_per_mol": 27.3, "centre": "Si3", "centre's_charge": 0.91, "centre's_neighbours": [{"atoms": "Si3–Si2", "group": "SiH₂(C), which leaves", "length_ang": 2.368, "bond_order": 0.89, "charge": 0.54}, {"atoms": "Si3–O4", "group": "OH", "length_ang": 1.743, "bond_order": 0.61, "charge": -0.84, "hydrogen_bonds_accepted": 1, "angle_from_the_leaving_atom": 121}, {"atoms": "Si3–O6", "group": "O(O)", "length_ang": 1.853, "bond_order": 0.42, "charge": -0.55, "hydrogen_bonds_accepted": 1, "angle_from_the_leaving_atom": 86}, {"atoms": "Si3–H15", "group": "H", "length_ang": 1.498, "bond_order": 0.87, "charge": -0.21, "angle_from_the_leaving_atom": 122}, {"atoms": "Si3–H16", "group": "H", "length_ang": 1.559, "bond_order": 0.76, "charge": -0.3, "angle_from_the_leaving_atom": 90}]}, {"point": "saddle 2", "what": "Between the two ends of its descents, Si2–O6 forms, Si3–Si2 breaks, O5–O6 breaks and H22 moves from O8 to O5.", "unstable_mode_per_cm": "468i", "that_mode_mostly_changes": ["O5–O6", "Si2–O6"], "free_energy_at_25_C_kJ_per_mol": {"ωB97M-V": 114.0, "PBE0-D3(BJ)": 97.8, "r²SCAN-D4": 63.5, "LC-ωPBE-D3(BJ)": 133.1, "CCSD(T)": 114.8, "ωB97M-V in C-PCM": 113.6}, "energy_without_thermal_terms_by_ωB97M-V_kJ_per_mol": 53.6, "centre": "Si3", "centre's_charge": 0.98, "centre's_neighbours": [{"atoms": "Si3–Si2", "group": "SiH₂(C), which leaves", "length_ang": 2.417, "bond_order": 0.76, "charge": 0.57}, {"atoms": "Si3–O4", "group": "OH", "length_ang": 1.726, "bond_order": 0.62, "charge": -0.85, "hydrogen_bonds_accepted": 1, "angle_from_the_leaving_atom": 127}, {"atoms": "Si3–O6", "group": "O(O)", "length_ang": 1.78, "bond_order": 0.51, "charge": -0.57, "hydrogen_bonds_accepted": 1, "angle_from_the_leaving_atom": 77}, {"atoms": "Si3–H15", "group": "H", "length_ang": 1.544, "bond_order": 0.76, "charge": -0.28, "angle_from_the_leaving_atom": 86}, {"atoms": "Si3–H16", "group": "H", "length_ang": 1.493, "bond_order": 0.87, "charge": -0.22, "angle_from_the_leaving_atom": 120}], "other_changing_bonds": [{"atoms": "Si2–O6", "length_ang": 2.649, "bond_order": 0.14}, {"atoms": "O5–O6", "length_ang": 1.629, "bond_order": 0.8}, {"atoms": "O5–H22", "length_ang": 1.541, "bond_order": 0.18}, {"atoms": "O8–H22", "length_ang": 1.029, "bond_order": 0.65}]}, {"point": "the products' complex", "molecules": "Si₂CH₈O₂ + 4 H₂O", "free_energy_at_25_C_kJ_per_mol": {"ωB97M-V": -529.7, "PBE0-D3(BJ)": -507.3, "r²SCAN-D4": -523.2, "LC-ωPBE-D3(BJ)": -517.1, "CCSD(T)": -533.5, "ωB97M-V in C-PCM": -532.4}, "energy_without_thermal_terms_by_ωB97M-V_kJ_per_mol": -591.5, "centre": "Si3", "centre's_charge": 1.38, "centre's_neighbours": [{"atoms": "Si3–Si2", "group": "SiH₂(C)(O), which leaves", "length_ang": 3.114, "bond_order": 0, "charge": 1.22}, {"atoms": "Si3–O4", "group": "OH", "length_ang": 1.642, "bond_order": 0.78, "charge": -0.91, "hydrogen_bonds_accepted": 1}, {"atoms": "Si3–O6", "group": "O(Si)", "length_ang": 1.649, "bond_order": 0.71, "charge": -1.01, "hydrogen_bonds_accepted": 1}, {"atoms": "Si3–H15", "group": "H", "length_ang": 1.481, "bond_order": 0.87, "charge": -0.2}, {"atoms": "Si3–H16", "group": "H", "length_ang": 1.475, "bond_order": 0.89, "charge": -0.19}]}], "barrier": {"at_25_C_kJ_per_mol": {"ωB97M-V": 114.0, "PBE0-D3(BJ)": 97.8, "r²SCAN-D4": 67.9, "LC-ωPBE-D3(BJ)": 133.1, "CCSD(T)": 114.8, "ωB97M-V in C-PCM": 113.6}, "range_over_the_methods_kJ_per_mol": 65.2, "that_range_as_percent_of_ωB97M-V's_barrier": 57, "by_ωB97M-V_it_runs": "from the separate reactants to saddle 2", "its_parts_by_ωB97M-V_kJ_per_mol": {"energy_in_a_vacuum": -1.1, "the_continuum": 54.7, "zero_point_energy": 3.7, "thermal_enthalpy": -4.9, "minus_T_times_entropy": 61.6}, "the_same_rise_by_the_structures'_B3LYP-D4_kJ_per_mol": 100.9}, "rates": [{"celsius": 25, "barrier_by_ωB97M-V_kJ_per_mol": 114.0, "log10_of_the_rate_per_second_with_1_mol_per_L_of_etchant": {"ωB97M-V": -7.2, "PBE0-D3(BJ)": -4.3, "r²SCAN-D4": 0.9, "LC-ωPBE-D3(BJ)": -10.5, "CCSD(T)": -7.3, "ωB97M-V in C-PCM": -7.1}, "log10_of_the_dilute_rate_constant_from_the_separate_reactants_by_ωB97M-V_L_per_mol_s": -7.2}, {"celsius": 80, "barrier_by_ωB97M-V_kJ_per_mol": 125.6, "log10_of_the_rate_per_second_with_1_mol_per_L_of_etchant": {"ωB97M-V": -5.7, "PBE0-D3(BJ)": -3.3, "r²SCAN-D4": 1.2, "LC-ωPBE-D3(BJ)": -8.5, "CCSD(T)": -5.8, "ωB97M-V in C-PCM": -5.6}}], "another_path": {"mechanism": "oxidation in one step", "points": ["the reactants' complex", {"point": "saddle 3", "what": "Between the two ends of its descents, Si2–O6 forms, Si3–O6 forms, Si3–Si2 breaks, O5–O6 breaks, H19 moves from O6 to O7, H20 moves from O7 to O9, H22 moves from O8 to O5 and H25 moves from O9 to O8.", "unstable_mode_per_cm": "566i", "that_mode_mostly_changes": ["O5–O6", "Si3–O6", "Si2–O6"], "free_energy_at_25_C_kJ_per_mol": {"ωB97M-V": 128.4, "PBE0-D3(BJ)": 107.4, "r²SCAN-D4": 65.9, "LC-ωPBE-D3(BJ)": 153.4, "CCSD(T)": 118.0, "ωB97M-V in C-PCM": 124.1}, "energy_without_thermal_terms_by_ωB97M-V_kJ_per_mol": 72.9, "centre": "Si3", "centre's_charge": 0.97, "centre's_neighbours": [{"atoms": "Si3–Si2", "group": "SiH₂(C), which leaves", "length_ang": 2.452, "bond_order": 0.7, "charge": 0.61}, {"atoms": "Si3–O4", "group": "OH", "length_ang": 1.662, "bond_order": 0.75, "charge": -0.93, "hydrogen_bonds_accepted": 0, "angle_from_the_leaving_atom": 126}, {"atoms": "Si3–O6", "group": "OH(O)", "length_ang": 1.956, "bond_order": 0.37, "charge": -0.44, "hydrogen_bonds_accepted": 0, "angle_from_the_leaving_atom": 73}, {"atoms": "Si3–H15", "group": "H", "length_ang": 1.485, "bond_order": 0.88, "charge": -0.2, "angle_from_the_leaving_atom": 116}, {"atoms": "Si3–H16", "group": "H", "length_ang": 1.519, "bond_order": 0.79, "charge": -0.23, "angle_from_the_leaving_atom": 85}], "other_changing_bonds": [{"atoms": "Si2–O6", "length_ang": 2.664, "bond_order": 0.14}, {"atoms": "O5–O6", "length_ang": 1.686, "bond_order": 0.73}, {"atoms": "O6–H19", "length_ang": 1.041, "bond_order": 0.63}, {"atoms": "O7–H19", "length_ang": 1.511, "bond_order": 0.2}]}, "the products' complex"], "barrier_at_25_C_kJ_per_mol": {"ωB97M-V": 128.4, "PBE0-D3(BJ)": 107.4, "r²SCAN-D4": 65.9, "LC-ωPBE-D3(BJ)": 153.4, "CCSD(T)": 118.0, "ωB97M-V in C-PCM": 124.1}}, "net_reaction": {"about": "That bond's reaction with the neutral reagent, between separate molecules in the continuum with no explicit water, each at 1 mol/L but for water, which is pure. The path's own products may differ from these, as by taking up water. Against eight measured equilibria, ωB97M-V's net reactions are 28 kJ/mol (109%) too favourable for the four in which HF replaces a borate's OH, and 6 (47%) off on average for the rest.", "smiles": "C[SiH2][SiH2]O + OO >> C[SiH2]O[SiH2]O + O", "free_energy_at_25_C_kJ_per_mol": {"ωB97M-V": -550.2, "PBE0-D3(BJ)": -522.7, "r²SCAN-D4": -538.4, "LC-ωPBE-D3(BJ)": -537.9, "CCSD(T)": -559.2, "ωB97M-V in C-PCM": -551.5}, "energy_without_thermal_terms_by_ωB97M-V_kJ_per_mol": -566.6}, "starts_in_the_search": 9224, "series": ["SiH₂(OH) bound to a substituted Si, in which what changes is the group that leaves", "SiH₂(OH)–SiH₂CH₃ with each etchant"], "structures_ang": {"the separate cluster": ["C 1.801 -0.253 -0.047", "Si 0.369 0.837 -0.577", "Si -1.688 -0.167 -0.044", "O -1.810 -0.515 1.590", "H 1.757 -1.226 -0.563", "H 1.761 -0.438 1.039", "H 2.768 0.222 -0.281", "H 0.449 2.168 0.091", "H 0.403 1.080 -2.048", "H -2.842 0.726 -0.317", "H -1.876 -1.412 -0.843", "H -1.093 -1.023 2.000"], "the reactants' complex": ["C -0.211 -0.663 -3.127", "Si 0.214 1.145 -2.860", "Si 1.500 1.414 -0.909", "O 0.838 0.503 0.335", "O -1.947 0.276 0.619", "O -1.966 -1.075 1.122", "O -1.303 -0.639 3.652", "O 0.863 0.907 3.060", "O 0.437 -2.109 0.197", "H -0.822 -1.036 -2.289", "H 0.704 -1.274 -3.185", "H -0.782 -0.799 -4.060", "H -1.032 1.954 -2.733", "H 0.977 1.692 -4.018", "H 2.912 0.995 -1.128", "H 1.504 2.812 -0.410", "H 0.829 -0.494 0.230", "H -0.983 0.455 0.501", "H -1.787 -0.945 2.103", "H -1.940 -0.088 4.133", "H -0.508 -0.060 3.515", "H 1.699 0.565 3.413", "H 0.931 0.792 2.083", "H 0.363 -2.409 -0.723", "H -0.489 -1.920 0.480"], "saddle 1": ["C -0.620 2.133 -0.514", "Si -1.659 1.287 0.813", "Si -1.724 -1.043 0.408", "O -0.577 -1.821 -0.621", "O -0.037 -2.571 2.101", "O -0.434 -1.191 1.805", "O 1.949 -1.002 -0.775", "O 2.119 1.027 -2.552", "O 1.853 -0.209 1.509", "H 0.443 1.882 -0.369", "H -0.917 1.793 -1.520", "H -0.723 3.230 -0.475", "H -3.069 1.778 0.717", "H -1.160 1.742 2.147", "H -2.635 -1.924 1.201", "H -2.707 -0.832 -0.779", "H 1.006 -1.341 -0.804", "H -0.386 -2.684 3.002", "H -0.933 -1.947 -1.513", "H 1.986 -0.517 0.413", "H 2.004 -0.268 -1.444", "H 1.285 1.525 -2.536", "H 2.219 0.741 -3.474", "H 0.874 -0.550 1.699", "H 1.843 0.762 1.562"], "intermediate 1": ["C -0.608 2.146 -0.467", "Si -1.670 1.283 0.832", "Si -1.697 -1.043 0.388", "O -0.522 -1.778 -0.668", "O -0.004 -2.561 2.020", "O -0.459 -1.186 1.759", "O 1.889 -1.008 -0.733", "O 2.046 0.866 -2.529", "O 1.930 -0.052 1.629", "H 0.454 1.898 -0.305", "H -0.885 1.812 -1.481", "H -0.716 3.241 -0.422", "H -3.079 1.772 0.705", "H -1.205 1.735 2.180", "H -2.628 -1.978 1.097", "H -2.643 -0.805 -0.828", "H 0.905 -1.348 -0.726", "H -0.414 -2.740 2.884", "H -0.855 -1.864 -1.574", "H 2.015 -0.563 0.189", "H 1.954 -0.285 -1.444", "H 1.238 1.405 -2.496", "H 2.086 0.527 -3.438", "H 0.997 -0.387 1.775", "H 1.871 0.915 1.655"], "saddle 2": ["C -0.969 1.848 2.009", "Si 0.052 0.332 2.459", "Si -0.734 -1.506 1.101", "O -1.554 -1.389 -0.414", "O 1.391 -2.005 -0.863", "O 0.840 -1.101 0.375", "O 0.193 1.371 -2.878", "O -0.263 -1.126 -2.556", "O 1.800 1.253 -0.733", "H -0.808 2.666 2.731", "H -2.044 1.606 1.995", "H -0.687 2.212 1.008", "H -0.296 -0.114 3.845", "H 1.491 0.723 2.505", "H -2.057 -1.382 1.888", "H -0.394 -2.913 1.470", "H -2.518 -1.462 -0.360", "H 2.321 -1.720 -0.850", "H 1.756 1.975 -0.088", "H -0.103 -0.128 -2.755", "H 0.706 1.580 -3.674", "H 0.564 -1.464 -2.045", "H -0.941 -1.177 -1.780", "H 1.430 0.460 -0.274", "H 0.826 1.461 -2.114"], "the products' complex": ["C -1.984 -1.971 0.459", "Si -0.335 -2.020 1.307", "Si 1.369 -1.169 -1.157", "O 1.000 0.282 -1.831", "O 2.232 2.513 -0.716", "O 0.826 -1.238 0.399", "O -1.429 1.831 1.032", "O 1.222 1.410 1.619", "O -1.489 1.118 -1.588", "H -2.327 -0.933 0.332", "H -2.732 -2.515 1.061", "H -1.930 -2.447 -0.534", "H 0.113 -3.420 1.523", "H -0.364 -1.319 2.612", "H 0.745 -2.281 -1.911", "H 2.841 -1.261 -1.155", "H 1.873 1.749 -1.222", "H -1.524 1.390 -0.632", "H 3.193 2.466 -0.835", "H -0.477 1.734 1.292", "H -1.641 2.764 1.190", "H 1.661 1.874 0.867", "H 1.233 0.473 1.349", "H 0.041 0.586 -1.796", "H -2.117 0.383 -1.664"], "saddle 3": ["C 2.388 2.215 0.241", "Si 2.335 0.644 -0.779", "Si 1.383 -1.095 0.665", "O 0.146 -0.901 1.758", "O -1.094 -1.942 -1.332", "O 0.249 -1.007 -0.926", "O -0.980 1.222 -1.099", "O -2.415 -1.558 0.961", "O -3.183 1.005 0.443", "H 1.377 2.637 0.351", "H 2.798 2.019 1.244", "H 3.024 2.966 -0.257", "H 3.692 0.037 -0.914", "H 1.847 0.937 -2.150", "H 1.717 -2.496 0.304", "H 2.508 -0.724 1.616", "H -0.775 -1.141 1.505", "H -0.614 -2.778 -1.469", "H -0.256 -0.101 -1.016", "H -1.813 1.198 -0.553", "H -1.261 1.420 -2.005", "H -2.052 -1.855 0.087", "H -2.881 -2.316 1.343", "H -3.113 1.539 1.249", "H -3.025 0.075 0.733"]}, "run_times": ["search by a learned potential (OrbMol-v2) plus a model of solvation (25 atoms): 550 s on 32 vCPUs (AMD EPYC).", "convergence of saddles, with the descents to their ends, by B3LYP-D4 in C-PCM water, in PySCF, 3 runs (25 atoms): 284 to 590 s each on 8 vCPUs (AMD EPYC).", "relaxation of the lowest candidates by B3LYP-D4 in C-PCM water, in PySCF, 3 runs (25 atoms): 242 to 259 s each on 8 vCPUs (AMD EPYC).", "vibrations by B3LYP-D4 in C-PCM water, in PySCF, 6 runs (25 atoms): 491 to 785 s each on 16 vCPUs (AMD EPYC, Intel Xeon).", "search by a learned potential (OrbMol-v2) plus a model of solvation, 3 runs (12 to 13 atoms): 21 to 121 s each on 16 vCPUs (AMD EPYC, Intel Xeon).", "relaxation of the lowest candidates by B3LYP-D4 in C-PCM water, in PySCF, 5 runs (3 to 13 atoms): 17 to 172 s each on 4 vCPUs (AMD EPYC, Intel Xeon).", "vibrations by B3LYP-D4 in C-PCM water, in PySCF, 5 runs (3 to 13 atoms): 7 to 196 s each on 4 vCPUs (AMD EPYC, Intel Xeon).", "search by a learned potential (OrbMol-v2) plus a model of solvation, 2 runs (3 to 4 atoms): 10 to 60 s each on 4 vCPUs (AMD EPYC).", "def2-TZVPD single points in PySCF, in four functionals in SMD water, and in ωB97M-V also in C-PCM and a vacuum, 11 runs (3 to 25 atoms): 18 to 956 s each on 4 vCPUs (AMD EPYC, Intel Xeon)."]}